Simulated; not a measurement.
{"formula": "ZnMnIn4S8", "space_group": "Cm", "property": "phonon spectrum", "method": {"name": "harmonic phonons by finite displacements in r²SCAN+rVV10", "program": "The DFT code for the forces and phonopy 4.13 for the interpolation, with our own scripts for the force constants and sums", "known_error": "In our tests of r²SCAN on magnetic insulators, mostly with a U, the highest optical frequency at Γ, without any longitudinal shift, was typically 1% from the measured one and at worst 35% (17 crystals), and the entropy, which lacks the spins' part, up to 22% too low (4)."}, "notes": ["The force constants are from frozen waves at 8 distinct wavevectors, on a superlattice that is at least 7 Å across.", "Its magnetic state has less symmetry than its space group, as has any distortion that comes with it, which can split modes, and where it makes two kinds of one named point, the softer is listed.", "The LO–TO splitting is from Born charges and ε∞ found by perturbation theory with PBEsol+U, on the crystal as relaxed in PBEsol+U, with a U of 3.9 eV on Mn, so the longitudinal modes and the highest frequency are less sure than the rest.", "The optical frequencies at Γ are without the shift of the longitudinal modes.", "The sums over the modes are given whether or not the crystal survives to each temperature, and leave out anharmonicity, thermal expansion and the spins' part.", "An instability between the calculated wavevectors could be missed, as could a weak one to a uniform strain.", "The Debye temperature is that of a Debye spectrum with the same mean frequency, and can lie far from the usual one, which rests on the sound waves.", "Wavevectors q are in the reciprocal axes of the conventional cell.", "The remaining notes are on the crystal's structure and ground state.", "Without a U, the gap in r²SCAN+rVV10 of a compound with moments on an open d shell can be several times too narrow.", "r²SCAN+rVV10 can choose the wrong magnetic order, or give one to a crystal that really has none."], "caution": "Some of these results are doubtful; see the notes after them.", "structure": {"cell": {"a": 24.998, "b": 3.879, "c": 6.701, "beta": 95.28}, "sites": [["Zn", "2a", 0, 0, 0], ["Mn", "2a", 0.1474, 0, 0.3855], ["In", "2a", 0.3007, 0, 0.7715], ["In", "2a", 0.4986, 0, 0.5113], ["In", "2a", 0.6453, 0, 0.8917], ["In", "2a", 0.7997, 0, 0.2678], ["S", "2a", 0.0945, 0, 0.0434], ["S", "2a", 0.2037, 0, 0.7354], ["S", "2a", 0.344, 0, 0.4513], ["S", "2a", 0.4657, 0, 0.8435], ["S", "2a", 0.5982, 0, 0.5323], ["S", "2a", 0.7033, 0, 0.2445], ["S", "2a", 0.8449, 0, 0.9515], ["S", "2a", 0.9632, 0, 0.3121]], "relaxed_in": "r²SCAN+rVV10", "starting_structure": "a calculated one from the Materials Project"}, "values": {"has_imaginary_modes": false, "highest_frequency_cm-1": 392, "optical_frequencies_at_gamma_cm-1": [32, 32, 42, 43, 64, 67, 73, 77, 82, 87, 102, 114, 126, 148, 158, 162, 169, 186, 211, 217, 228, 231, 236, 240, 263, 269, 271, 273, 275, 283, 290, 296, 304, 315, 328, 329, 340, 356, 390], "highest_longitudinal_frequency_at_gamma_cm-1": 392, "frequencies_at_zone_boundary_cm-1": {"q = (1, 0, 0)": [19, 19, 24, 24, 36, 43, 44, 64, 67, 74, 76, 82, 88, 92, 116, 126, 148, 158, 166, 169, 185, 211, 217, 228, 232, 240, 247, 263, 269, 271, 273, 276, 283, 290, 296, 304, 315, 329, 339, 352, 360, 392], "q = (1, 0, 1/2)": [44, 46, 49, 51, 57, 57, 68, 69, 74, 75, 92, 94, 100, 110, 115, 129, 137, 151, 151, 168, 203, 209, 214, 223, 229, 238, 254, 257, 266, 270, 277, 285, 289, 301, 306, 314, 320, 324, 332, 353, 371, 373], "q = (0, 0, 1/2)": [44, 45, 50, 51, 55, 59, 67, 72, 74, 82, 89, 91, 97, 108, 116, 130, 137, 151, 152, 168, 203, 210, 214, 223, 230, 238, 251, 257, 268, 272, 277, 285, 289, 301, 306, 314, 323, 324, 327, 354, 372, 373], "q = (1/2, 1/2, 0)": [55, 66, 70, 76, 82, 87, 88, 91, 96, 101, 104, 107, 110, 116, 123, 132, 150, 161, 192, 203, 203, 224, 225, 237, 238, 241, 250, 262, 267, 279, 302, 304, 306, 311, 319, 320, 322, 326, 327, 350, 352, 358], "q = (1/2, 1/2, 1/2)": [57, 59, 64, 66, 68, 71, 76, 81, 82, 85, 89, 97, 114, 116, 126, 126, 165, 175, 183, 186, 216, 226, 232, 237, 241, 244, 249, 267, 271, 281, 286, 290, 293, 308, 320, 324, 326, 328, 331, 343, 352, 359]}, "dispersion_cm-1": {"(ζ, 0, 0)": {"ζ = 0": [0, 0, 0, 32, 32, 42, 43, 64, 67, 73, 77, 82, 87, 102, 114, 126, 148, 158, 163, 169, 186, 211, 217, 228, 231, 240, 246, 263, 269, 271, 273, 276, 283, 290, 296, 304, 316, 329, 339, 350, 359, 392], "ζ = 1/2*": [11, 11, 24, 29, 29, 43, 44, 64, 67, 74, 77, 82, 88, 97, 115, 126, 148, 158, 165, 169, 186, 211, 217, 228, 231, 240, 246, 263, 269, 271, 273, 276, 283, 290, 296, 304, 315, 329, 339, 351, 359, 392], "ζ = 1": [19, 19, 24, 24, 36, 43, 44, 64, 67, 74, 76, 82, 88, 92, 116, 126, 148, 158, 166, 169, 185, 211, 217, 228, 232, 240, 247, 263, 269, 271, 273, 276, 283, 290, 296, 304, 315, 329, 339, 352, 360, 392]}, "(0, ζ, 0)": {"ζ = 0": [0, 0, 0, 32, 32, 42, 43, 65, 67, 73, 78, 82, 87, 102, 114, 126, 151, 158, 162, 172, 186, 217, 223, 228, 231, 236, 246, 263, 269, 273, 275, 278, 289, 296, 301, 315, 325, 328, 329, 340, 356, 390], "ζ = 1/2*": [55, 66, 70, 76, 82, 87, 88, 91, 96, 101, 104, 107, 110, 116, 123, 132, 150, 161, 192, 203, 204, 224, 225, 237, 238, 241, 250, 262, 267, 279, 302, 304, 306, 311, 319, 320, 322, 326, 327, 350, 352, 358], "ζ = 1": [19, 19, 24, 24, 36, 43, 44, 64, 67, 74, 76, 82, 88, 92, 116, 126, 148, 158, 166, 169, 185, 211, 217, 228, 232, 240, 247, 263, 269, 271, 273, 276, 283, 290, 296, 304, 315, 329, 339, 352, 360, 392]}, "(0, 0, ζ)": {"ζ = 0": [0, 0, 0, 32, 33, 42, 43, 64, 67, 73, 77, 82, 87, 102, 114, 126, 148, 160, 163, 169, 187, 211, 228, 228, 236, 239, 240, 263, 269, 271, 275, 283, 285, 290, 304, 315, 321, 329, 330, 343, 356, 390], "ζ = 1/4*": [20, 29, 42, 51, 53, 59, 62, 63, 69, 71, 76, 79, 100, 104, 112, 122, 149, 153, 169, 171, 181, 213, 220, 228, 234, 239, 246, 261, 267, 273, 274, 285, 288, 296, 303, 314, 321, 326, 330, 349, 361, 384], "ζ = 1/2": [44, 45, 50, 51, 55, 59, 67, 72, 74, 82, 89, 91, 97, 108, 116, 130, 137, 151, 152, 168, 203, 210, 214, 223, 230, 238, 251, 257, 268, 272, 277, 285, 289, 301, 306, 314, 323, 324, 327, 354, 372, 373]}}, "density_of_states": {"bin_width_cm-1": 20, "percent_of_modes": [0, 2, 6, 11, 8, 7, 4, 3, 4, 3, 3, 8, 4, 8, 6, 8, 7, 5, 2, 0]}, "mean_frequency_cm-1": 196, "mean_frequency_by_element_cm-1": {"Zn": 144, "Mn": 137, "In": 123, "S": 246}, "debye_temperature_of_the_mean_frequency_K": 376, "widest_gap_cm-1": 0, "zero_point_energy_meV_per_atom": 36.4, "vibrational_free_energy_meV_per_atom": {"50 K": 36, "100 K": 32, "200 K": 13, "298 K": -15, "600 K": -145, "1000 K": -375}, "vibrational_entropy_J_per_K_mol_atoms": {"50 K": 4.3, "100 K": 11.3, "200 K": 23.5, "298 K": 32.2, "600 K": 48.8, "1000 K": 61.3}, "isochoric_heat_capacity_J_per_K_mol_atoms": {"50 K": 7.0, "100 K": 13.9, "200 K": 20.6, "298 K": 22.8, "600 K": 24.4, "1000 K": 24.7}, "isochoric_specific_heat_at_298_K_J_per_g_K": 0.381, "mean_on_site_force_constant_N_per_m": {"Zn": 104, "Mn": 73, "In": 156, "S": 129}, "rms_displacement_along_one_axis_at_298_K_Å": null, "rms_displacement_along_one_axis_at_0_K_Å": null, "rms_displacement_by_axis_at_298_K_Å": null}, "ground_state": {"method": "r²SCAN+rVV10", "program": "dft", "energy_above_hull_meV_per_atom": 37, "magnetic_order": "antiferromagnetic"}, "notes_on_the_results": {"notes": ["No mode is imaginary at the wavevectors that were calculated. Between them the interpolation dips to 16i cm⁻¹ in a few modes, which is probably its own error. Calculated directly at q = (1/6, 1/6, 0), where it gave 15i, the lowest mode is 26 cm⁻¹.", "The zone's boundary is listed only where a wave doubles the cell. The softest mode there has 48% of its kinetic energy on In, 34% on S and 11% on Mn, and moves the atoms mostly along c.", "The spectrum has no gap wider than 6 cm⁻¹.", "The displacements are unsettled and may be far off, and the sums at 50 to 200 K are less sure than the rest, since they rest on the longest waves, which the interpolation makes too soft.", "The forces are those of its calculated antiferromagnetic order at 0 K.", "The dispersion's lines are in the reciprocal axes of the conventional cell, and run from Γ up to the wave that doubles the primitive cell. A point with * is interpolated, which is least sure for the lowest branches, and can make a real mode imaginary. At ζ = 0 the longitudinal modes have their shift for that direction. On a superlattice under 10 Å across, a low mode with * can be off by half or more, as one was in our test of HfVGe. The moments make some equivalent directions unlike. Each line is only one of those, and its indices don't say which. Here the interpolation may well make the lowest modes too soft."]}, "run_times": {"this_property": ["r²SCAN+rVV10 single point, 422 runs (spin-polarised): from 46 s (28 atoms, 120 k-points) to 8.5 min (84 atoms, 30 k-points) on 16 vCPUs, summing to 15 h.", "PBEsol+U single point, 2 runs (28 atoms, spin-polarised): 17 s (18 k-points) and 35 s (96 k-points) on 16 vCPUs (AMD EPYC).", "PBEsol+U relaxation, 2 runs (28 atoms, spin-polarised): 47 s (60 k-points, 2 steps) and 1.7 min (36 k-points, 8 steps) on 16 vCPUs (AMD EPYC).", "PBEsol+U single point with band energies, 2 runs (28 atoms, 60 k-points, spin-polarised): 61 s (bands at 29 k-points) and 2.3 min (bands at 131 k-points) on 16 vCPUs (AMD EPYC).", "PBEsol+U DFPT permittivity and Born charges with their ground state (28 atoms, 36 k-points, 90-point k-mesh for the density and further k-points of its own for the field's response, spin-polarised): 8.2 min on 32 vCPUs (AMD EPYC).", "phonopy, phonon spectrum and thermal properties from given force constants (14 atoms): 12 s on 4 vCPUs (Intel Xeon).", "phonopy, phonon density of states from given force constants (14 atoms): 5 s on 4 vCPUs (Intel Xeon).", "phonopy, phonon dispersion from given force constants (14 atoms): 2 s on 4 vCPUs (Intel Xeon).", "Together these used 250 vCPU-hours."]}}